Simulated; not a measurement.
{"formula": "NiSbO2", "space_group": "R-3m", "property": "plasma frequency and Fermi velocity", "method": {"name": "r²SCAN+U (U = 2.4 eV on Ni)", "program": "The DFT code and BoltzTraP2 26.3.1", "known_error": "In our tests on 28 metals, its plasma frequencies missed the measured ones by 13% in the median and were mostly too high, most of all in the magnets Fe and FeSn, at 1.7 and 2.6 times the measured."}, "notes": ["BoltzTraP2 interpolated the bands from 6170 irreducible k-points. The sums over the Fermi surface are at 300 K, without spin–orbit coupling, averaged over magnetic domains. The plasma frequency is Drude's, unscreened. All electrons are taken to have one mean free path λ, which isn't calculated. Correlations that make electrons heavier are left out.", "These figures depend on the U, and this method can leave a real Mott insulator metallic.", "These are the figures of the magnetic order that is given, and can change much with that order.", "The remaining notes are on the crystal's structure and ground state.", "r²SCAN+U can choose the wrong magnetic order, or give one to a crystal that really has none."], "caution": "The crystal's structure or ground state is in some doubt; see the notes after the results.", "structure": {"cell": {"a": 3.119, "c": 18.47}, "sites": [["Ni", "3a", 0, 0, 0], ["Sb", "3b", 0, 0, 0.5], ["O", "6c", 0, 0, 0.3894]], "relaxed_in": "r²SCAN+U (U = 2.4 eV on Ni)", "starting_structure": "a calculated one from the Alexandria database"}, "values": {"plasma_frequency_eV": 4.08, "rms_fermi_velocity_1e5_m_per_s": 6.44, "resistivity_times_mean_free_path_1e-16_ohm_m2": 21.3, "lowest_plasma_frequency_eV": 2.19, "highest_plasma_frequency_eV": 4.75, "resistivity_times_mean_free_path_along_best_axis_1e-16_ohm_m2": 16.2, "resistivity_times_mean_free_path_along_worst_axis_1e-16_ohm_m2": 58.1}, "ground_state": {"method": "r²SCAN+U", "program": "dft", "energy_above_hull_meV_per_atom": 285, "magnetic_order": "antiferromagnetic", "kind_of_order_is_decided_in_this_method": false}, "notes_on_the_results": {"notes": ["The plasma frequency is 4.75 eV in the ab plane and 2.19 along c, with a root mean square of 4.08. On their own k-mesh, these sums have 0.20 states per eV and atom at the Fermi level.", "The resistivity times λ is 16.2 × 10⁻¹⁶ Ω m² in the ab plane and 58.1 along c, with a harmonic mean of 21.3.", "The remaining notes are on the crystal's structure and ground state.", "The lowest calculated mixture of competing phases rests on the fitted energy of Ni, with which that metal's compounds are usually off by 0.1 eV for each of its atoms, and seldom by over 0.3. Alloys and other metal-rich compounds of Ni are left out in r²SCAN+U, and one of them might lower the mixture.", "The magnetic order is undecided, since the lowest states are too close to rank with confidence.", "The crystal comes out as a metal with its U, which suits insulators: a U favours moments, and an order of charges or orbitals that would open a gap can be missed."]}, "run_times": {"this_property": ["r²SCAN+U single point with band energies, 25 runs (16 atoms, 1,568 k-points, spin-polarised): from 85 s (bands at 320 k-points) to 7.3 min (bands at 514 k-points) on 16 vCPUs, summing to 72 min.", "BoltzTraP2, band interpolation and Boltzmann transport, 4 runs (16 atoms): from 7 s (10 bands, 112 irreducible k-points) to 34 s (12 bands, 2,242 irreducible k-points) on 4 vCPUs (AMD EPYC), summing to 61 s.", "BoltzTraP2, band interpolation and Boltzmann transport (16 atoms, 12 bands, 6,170 irreducible k-points): 86 s on 32 vCPUs (Intel Xeon).", "Together these used 20 vCPU-hours."]}}